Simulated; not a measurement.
{"material": "amorphous Hf₅₃Mg₄₇ oxide", "nominal_atomic_percent": {"Hf": 20.95, "Mg": 18.58, "O": 60.47}, "how_its_cells_were_made": "The learned potential PET-MAD-S 1.6 cooled 6 melts of about 100 atoms (starting temperature 3900 to 4500 K) at 88 to 890 K/ps, with its pressure corrected to DFT's, to 45% of their starting temperature, and then to 300 K in a few ps. VASP, in r²SCAN+rVV10 without spin, then relaxed each glass's atoms and volume at 0 K. Springs kept the hot anions from pairing. So fast a quench leaves more disorder than a real glass has, and the composition may really crystallise or unmix.", "cell": "Number 6 of 6. One cell's values scatter about the glass's.", "atoms_in_the_cell": {"Hf": 21, "Mg": 19, "O": 61}, "structure": {"method": "A learned potential's quench, last relaxed in r²SCAN+rVV10 by our DFT code.", "cubic_cell_side_angstrom": 10.592, "positions_angstrom": {"Hf": [[1.3, 2.14, 10.0], [6.77, 1.78, 6.28], [0.41, 5.06, 1.34], [5.93, 3.19, 10.36], [3.09, 1.57, 5.19], [7.84, 7.12, 4.96], [6.25, 1.86, 3.07], [0.34, 6.96, 7.51], [4.18, 7.35, 2.84], [0.3, 3.02, 3.85], [5.14, 4.56, 5.38], [4.02, 0.17, 0.32], [10.31, 0.98, 6.24], [1.61, 4.25, 7.1], [5.33, 9.59, 5.34], [9.3, 10.21, 2.97], [10.4, 9.75, 10.31], [1.02, 8.05, 2.22], [7.86, 8.97, 7.89], [3.35, 5.32, 10.3], [5.53, 7.89, 10.41]], "Mg": [[5.86, 5.11, 2.13], [2.01, 9.19, 5.03], [8.74, 4.3, 6.34], [6.1, 5.49, 7.95], [8.65, 1.27, 8.77], [1.72, 9.86, 7.9], [2.47, 8.27, 10.18], [1.52, 0.42, 2.2], [3.11, 3.12, 2.31], [4.91, 10.55, 8.21], [8.21, 4.22, 3.31], [8.93, 2.21, 0.99], [8.53, 7.28, 2.07], [9.25, 4.35, 9.29], [8.08, 6.59, 9.81], [4.22, 2.82, 7.9], [3.51, 7.31, 7.36], [7.06, 0.2, 0.37], [0.33, 5.95, 4.5]], "O": [[1.79, 4.02, 0.29], [4.65, 5.5, 3.64], [0.68, 9.66, 3.49], [0.86, 2.75, 5.84], [8.38, 8.64, 3.61], [4.45, 2.52, 3.81], [5.97, 3.41, 7.05], [9.78, 3.52, 2.16], [7.24, 7.52, 0.7], [9.61, 5.69, 0.11], [6.93, 3.45, 1.85], [1.53, 4.41, 3.08], [2.26, 2.76, 8.43], [6.56, 7.42, 8.7], [4.67, 4.43, 9.11], [9.76, 8.75, 1.41], [3.62, 10.3, 4.44], [1.93, 5.71, 8.56], [8.52, 10.03, 9.7], [3.86, 7.18, 9.39], [7.15, 5.52, 6.05], [10.18, 4.81, 7.62], [4.47, 9.02, 6.98], [9.66, 4.39, 4.64], [1.64, 0.3, 6.17], [3.41, 3.5, 6.1], [0.43, 0.58, 8.9], [7.29, 4.69, 9.45], [4.76, 6.38, 1.08], [2.4, 7.68, 3.66], [8.75, 2.25, 6.97], [4.2, 8.88, 1.29], [7.49, 6.01, 3.2], [6.55, 0.54, 4.64], [7.01, 3.15, 4.59], [2.58, 1.5, 0.91], [1.49, 5.81, 5.97], [4.67, 1.14, 6.52], [7.07, 8.57, 6.1], [5.51, 8.12, 4.01], [9.76, 1.18, 4.33], [9.69, 7.03, 5.69], [10.01, 2.76, 9.95], [9.12, 7.46, 8.35], [4.61, 5.91, 6.62], [10.37, 6.52, 2.7], [5.43, 1.13, 1.39], [4.8, 1.71, 9.46], [1.76, 8.23, 6.77], [3.13, 10.11, 9.24], [7.52, 1.94, 10.19], [6.92, 0.29, 7.66], [4.43, 3.92, 1.03], [1.92, 1.8, 3.5], [1.92, 6.66, 0.95], [5.71, 9.83, 9.96], [1.66, 9.48, 0.91], [10.4, 0.74, 1.2], [7.9, 0.78, 2.14], [9.44, 10.0, 6.97], [0.8, 8.41, 9.16]]}}, "density": {"method": "The volume that VASP's r²SCAN+rVV10 gave after the learned potential's quench.", "known_error": "It was 4% from the measured density (root mean square) in 45 oxide glasses and dense films.", "g_per_cm3": 7.25}, "thermal_conductivity": {"method": "Calculated by the harmonic theory of Allen and Feldman, in r²SCAN+rVV10 without spin, by our plane-wave PAW DFT code. That relaxed the cell's atoms again at its volume, to 0.003 eV/Å, and found its force constants by perturbation theory, at 500 eV and Γ. They were interpolated to 4×4×4 wavevectors, with the long-ranged forces of the Born charges. A mode's diffusivity sums its couplings to the others by the heat flux, and we gave that sum's delta function a Gaussian's standard deviation of 1.2 meV, which is four spacings of the lower half of the modes. The modes have Bose–Einstein statistics, and the structure is frozen at every temperature. Anharmonicity, the long free paths of sound waves, any electrons' heat and a film's interfaces are left out.", "known_error": "It usually reads low, and it failed its check on films. For about 55 bulk oxide glasses at room temperature, it gave a median 0.8 of the measured value, and 0.65 to 1.1 for eight in ten. About a quarter of those were measured as diffusivities, which we multiplied by our own heat capacities. For 19 oxide and nitride films the median was 0.8 too, but that range was 0.5 to 1.6, and it predicted the changes between one laboratory's films no better than assuming none. In–Zn and In–Ga–Zn oxides read 0.45 to 0.75, and no oxide of Hf or Zr could be checked. Other temperatures are nearly unchecked, and the cold values can be much lower still, as Si₃N₄'s was at 100 K.", "at_300_k_w_per_m_k": 0.875, "along_x_y_and_z_at_300_k_w_per_m_k": [0.866, 0.883, 0.876], "by_temperature_w_per_m_k": {"100 K": 0.402, "150 K": 0.579, "200 K": 0.713, "250 K": 0.808, "300 K": 0.875, "400 K": 0.957, "500 K": 1.0, "600 K": 1.03}}, "dielectric_response": {"method": "Perturbation theory in r²SCAN+rVV10 by our DFT code, on a shifted 2×2×2 mesh, with the ions' part from the harmonic modes at Γ. One soft mode can dominate that part in a cell.", "known_error": "These weren't themselves checked against measurements. In 356 oxide cells both constants were a median 2% above those of a method in VASP, whose static constant erred by about 25% against measured oxides. That one was 1.6 to 1.8 times too high for five of nine films with much La or Zr, and only 0.4 to 0.6 of the four highest measured constants, those of Nb₂O₅, SrTa₂O₆, LaLuO₃ and a bismuth borate.", "electronic_dielectric_constant": 3.81, "static_dielectric_constant": 21.5, "mean_born_charges_e": {"Hf": 4.8, "Mg": 2.1, "O": -2.31}}, "notes_on_the_results": {"remarks": ["2 of the 6 melts showed Bragg peaks at first, and ended amorphous only when cooled again, faster."]}, "run_times": ["r²SCAN+rVV10 relaxation, perturbation theory with a field and Allen–Feldman sums in our DFT code (101 atoms): 669 s on 16 vCPUs (AMD EPYC)."]}